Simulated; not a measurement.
{"formula": "Ta3Nb4In", "space_group": "P4/mmm", "property": "relaxed structure and formation energy", "method": {"name": "r²SCAN", "program": "dft", "known_error": "On alloys and other crystals with few anions or none in our tests, it missed measured formation enthalpies by 0.05 eV per atom and volumes by 1.5% on average. Its competing phases and elements may have used any of our builds. Put on one zero, their energies agreed within 0.13 meV per atom in nine of ten, but about one magnetic run in fifty ended in another state."}, "notes": ["A learned potential took the relaxation's first steps, and DFT finished it. No distortion of lower symmetry was looked for, except any that an order of spins or orbitals brings, so the crystal may be unstable against one.", "The values with spin–orbit coupling rest on a further run, with no atom moved. All the others leave it out.", "The hull is built from a list of measured and predicted phases of these elements, in the same method. Most of those were relaxed by a learned potential and then loosely by DFT, which in a few left the potential's cell as it was.", "In our tests the cohesive energies of 22 transition metals missed by 0.4 eV per atom on average, and a compound carries its elements' errors in proportion.", "The states at the Fermi level are averaged over about 0.1 eV.", "A label such as Ta1 counts that element's sites, in the structure's order.", "The formation energy is relative to bcc Ta, bcc Nb and tetragonal In.", "Our list of phases has no other structure of this formula, so none was compared."], "structure": {"cell": {"a": 4.705, "c": 6.658}, "sites": [["Ta", "1a", 0, 0, 0], ["Ta", "1b", 0, 0, 0.5], ["Ta", "1c", 0.5, 0.5, 0], ["Nb", "4i", 0, 0.5, 0.239], ["In", "1d", 0.5, 0.5, 0.5]], "relaxed_in": "r²SCAN", "before_relaxation": {"source": "a calculated one from the Alexandria database", "space_group": "P4/mmm", "cell": {"a": 4.729, "c": 6.67}, "sites": [["Ta", "1a", 0, 0, 0], ["Ta", "1b", 0, 0, 0.5], ["Ta", "1c", 0.5, 0.5, 0], ["Nb", "4i", 0, 0.5, 0.2393], ["In", "1d", 0.5, 0.5, 0.5]]}}, "values": {"formation_energy_eV_per_atom": 0.013, "energy_above_hull_meV_per_atom": 66, "cohesive_energy_eV_per_atom": 6.49, "band_gap_eV": 0.0, "states_at_fermi_level_per_eV_per_atom": 1.01, "unenhanced_sommerfeld_coefficient_mJ_per_K2_per_mol_of_atoms": 2.39, "density_g_per_cm3": 11.6, "volume_Å3_per_atom": 18.42, "magnetic_order": "none", "formation_energy_with_spin_orbit_eV_per_atom": 0.01, "band_gap_with_spin_orbit_eV": 0.0, "states_at_fermi_level_with_spin_orbit_per_eV_per_atom": 1.04, "dimensions_of_bonding": 3, "is_polar": false, "nearest_neighbours_Å": {"Ta–Nb": 2.84, "Nb–In": 2.92}, "neighbours": {"Ta1": "8 Nb at 2.84 Å and 6 Ta at 3.33 Å", "Ta2": "8 Nb at 2.92 Å, 4 In at 3.33 Å and 2 Ta at 3.33 Å", "Ta3": "8 Nb at 2.84 Å, 4 Ta at 3.33 Å and 2 In at 3.33 Å", "Nb": "6 Ta (4 at 2.84 and 2 at 2.92 Å), 2 In at 2.92 Å and 6 Nb (1 at 3.18, 4 at 3.33 and 1 at 3.48 Å)", "In": "8 Nb at 2.92 Å and 6 Ta at 3.33 Å"}, "lowest_mixture_of_other_formulas": [{"formula": "Nb3In", "space_group": "P4/mmm", "share_of_atoms": 0.333, "formation_energy_eV_per_atom": -0.085, "structure_is_from": "Alexandria"}, {"formula": "TaNb6In", "space_group": "Pm-3", "share_of_atoms": 0.333, "formation_energy_eV_per_atom": -0.064, "structure_is_from": "OQMD"}, {"formula": "Ta", "space_group": "P-42_1m", "share_of_atoms": 0.333, "formation_energy_eV_per_atom": -0.01, "lies_below_the_elements_reference": true, "structure_is_from": "the Materials Project"}], "energy_above_that_mixture_meV_per_atom": 66}, "notes_on_the_results": {"notes": ["No lower state came from starting with parallel or opposed spins."]}, "run_times": {"relaxation_and_ground_state": ["The learned potential PET-MAD, first guess at the structure, which DFT may not use (8 atoms): 16 s on 4 vCPUs (AMD EPYC).", "r²SCAN single point, 15 runs: from 8 s (8 atoms, 256 k-points, light settings) to 41 s (16 atoms, 128 k-points, spin-polarised, light settings) on 4 vCPUs (AMD EPYC), summing to 4.1 min.", "r²SCAN single point, 2 runs (16 atoms, spin-polarised, light settings): 13 s (108 k-points) and 19 s (128 k-points) on 16 vCPUs (AMD EPYC).", "r²SCAN relaxation (8 atoms, 256 k-points, 5 steps): 19 s on 4 vCPUs (AMD EPYC).", "r²SCAN relaxation (8 atoms, 640 k-points, 4 steps): 9 s on 16 vCPUs (AMD EPYC).", "r²SCAN single point with band energies (8 atoms, 294 k-points, bands at 157 k-points): 17 s on 4 vCPUs (AMD EPYC).", "r²SCAN single point with density of states (8 atoms, 108 k-points, 864-point k-mesh for the density of states): 10 s on 4 vCPUs (AMD EPYC).", "r²SCAN+SOC single point with density of states (8 atoms, 108 k-points, 864-point k-mesh for the density of states): 16 s on 16 vCPUs (AMD EPYC).", "Together these used 36 vCPU-minutes."]}}